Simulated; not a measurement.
{"material": "monolayer WSSe (Se side down) on Au(100)", "family": "contacts to monolayer semiconductors", "design": {"channel": "Se-down-WSSe", "contact": "Au", "face": "(100)"}, "system": "monolayer WSSe (Se side down) on Au(100)", "channel": "WSSe (Se side down)", "contact": "Au", "contact_structure": "fcc", "contact_face": "(100)", "method": "One unstrained sheet on a slab of the contact, relaxed in r²SCAN+rVV10 by our DFT code, with 0.1 eV of Gaussian smearing, from a structure that the learned potential PET-MAD had chosen and relaxed. The free sheet's HSE06 band edges, with spin–orbit shifts from r²SCAN in VASP, are placed by the electrostatic potential at the sheet's innermost atoms. The values are the cells' weighted mean.", "check_against_measurements": {"summary": "Against published spectra of 18 monolayers on clean conductors (such as those of Bruix et al.), hole barriers were 0.20 eV off (root mean square, and 0.64 at worst), and the change from one channel to another 0.13 eV off, while three monolayer transistors' electron barriers (Xing et al. and Liu et al.) were 0.16 to 0.63 eV under the calculated ones. The change from one contact to another is much less sure: in those spectra it was 0.23 eV off, no better than predicting no change (0.20), and in devices, mostly of thicker flakes that were calculated as one sheet, it was 0.34 eV off against 0.42, a gain that rests on one laboratory's series, with only 5 of 14 large calculated changes measured at half their size or more. One more measured contact gave no result, as its relaxation didn't settle. A later comparison, with one spectrum each of MoSSe, WSSe, PtTe₂, phosphorene, arsenene and PbI₂ (such as that of Sakano et al.), was worse: their hole barriers were 0.38 eV off (0.73 for phosphorene), and a change of channel 0.41 eV, against 0.73 for predicting none. Beyond those, only the dichalcogenides of Mo and W, PtSe₂, InSe and GaSe were compared. The other properties, the metallic compounds and most of the other contacts weren't.", "properties": {"electron barrier": {"bar": "missed, with an error of 0.23 eV in a change of contact in spectra, against 0.20 for predicting no change, though it met the bar in devices and, over all the spectra, for a change of channel", "least_change_taken_as_resolved": "0.45 eV"}, "hole barrier": {"bar": "missed, with an error of 0.23 eV in a change of contact in spectra, against 0.20 for predicting no change, though it met the bar in devices and, over all the spectra, for a change of channel", "least_change_taken_as_resolved": "0.45 eV"}}, "failed": {"a barrier's change between two contacts, against spectra": "an error in a change of 0.23 eV, against a bar of 0.40 and 0.20 for predicting no change, though it beat that against devices"}}, "limits": "This is an ideal, clean and static contact to an undoped sheet, unlike a metal that is evaporated straight onto one. The free sheet's edges are moved rigidly, which leaves out the contact's screening of the gap and the mixing of their states. Barriers read from transistors can be far lower. Only pure Fe, Co and Ni have spin, and no charge density wave is looked for, though a contact's free top layer can relax into one. The sheet can shift one thin slab's work function by up to about 0.3 eV.", "notes": ["its edges are moved with the potential at its middle, so once carriers enter a band that lies on one side, the barriers can be off by about 0.3 eV"], "definitions": "The electron barrier is the sheet's conduction edge less the Fermi level, and the hole barrier the Fermi level less its valence edge. The spacing is between the two facing planes of atoms. The work of separation parts the two without letting either relax.", "free_sheet": {"structure": "Janus 2H", "lattice_A": [3.233, 3.233], "ionisation_energy_eV": 5.216, "electron_affinity_eV": 3.286}, "values": {"electron_barrier_eV": 1.14, "hole_barrier_eV": 0.79, "work_function_of_slab_underside_eV": 5.171, "vacuum_level_change_on_adding_sheet_eV": -0.016, "rigid_work_of_separation_J_per_m2": 0.666, "spacing_between_outer_planes_A": 2.856}, "cells": [{"contact_thickness": "5 planes", "contact_strains": [0.0223, -0.0342], "area_A2": 99.57, "weight": 0.5, "values": {"electron_barrier_eV": 1.136, "hole_barrier_eV": 0.794, "work_function_of_slab_underside_eV": 5.155, "vacuum_level_change_on_adding_sheet_eV": -0.001, "rigid_work_of_separation_J_per_m2": 0.672, "spacing_between_outer_planes_A": 2.853}, "largest_force_eV_per_A": 0.006, "structure_from_learned_potential": {"cell_A": [[-1.616, 8.4, 0.0], [-11.315, -2.8, 0.0], [0.0, 0.0, 28.529]], "symbols": ["W", "S", "Se", "W", "S", "Se", "W", "S", "Se", "W", "S", "Se", "W", "S", "Se", "W", "S", "Se", "W", "S", "Se", "W", "S", "Se", "W", "S", "Se", "W", "S", "Se", "W", "S", "Se", "Au", "Au", "Au", "Au", "Au", "Au", "Au", "Au", "Au", "Au", "Au", "Au", "Au", "Au", "Au", "Au", "Au", "Au", "Au", "Au", "Au", "Au", "Au", "Au", "Au", "Au", "Au", "Au", "Au", "Au", "Au", "Au", "Au", "Au", "Au", "Au", "Au", "Au", "Au", "Au", "Au", "Au", "Au", "Au", "Au", "Au", "Au", "Au", "Au", "Au", "Au", "Au", "Au", "Au", "Au", "Au", "Au", "Au", "Au", "Au"], "positions_A": [[-17.216, 5.738, 19.954], [-17.215, 7.599, 21.5], [-17.21, 7.611, 18.268], [-18.834, 8.536, 19.97], [-18.832, 10.404, 21.506], [-18.849, 10.391, 18.273], [-13.985, 5.747, 19.966], [-13.992, 7.606, 21.512], [-13.972, 7.628, 18.279], [-15.601, 8.545, 19.97], [-15.614, 10.409, 21.512], [-15.599, 10.411, 18.279], [-17.223, 11.338, 19.964], [-17.221, 13.208, 21.496], [-17.214, 13.206, 18.261], [-10.755, 5.742, 19.989], [-10.749, 7.609, 21.523], [-10.752, 7.609, 18.289], [-12.368, 8.544, 19.99], [-12.376, 10.409, 21.53], [-12.366, 10.413, 18.303], [-13.992, 11.346, 19.989], [-13.997, 13.215, 21.519], [-13.98, 13.213, 18.284], [-7.522, 5.732, 19.974], [-7.508, 7.604, 21.503], [-7.523, 7.591, 18.27], [-9.134, 8.535, 19.977], [-9.126, 10.401, 21.518], [-9.14, 10.399, 18.29], [-10.753, 11.338, 19.997], [-10.75, 13.21, 21.525], [-10.764, 13.194, 18.294], [-9.538, 3.525, 15.416], [-6.717, 4.253, 15.439], [-3.873, 4.887, 15.402], [-1.035, 5.554, 15.39], [-9.08, 0.712, 15.417], [-6.26, 1.438, 15.411], [-3.42, 2.069, 15.433], [-0.579, 2.739, 15.446], [-8.471, -2.075, 15.4], [-5.654, -1.348, 15.451], [-2.804, -0.713, 15.47], [0.038, -0.043, 15.43], [-11.248, 4.55, 13.344], [-8.419, 5.25, 13.344], [-5.59, 5.95, 13.344], [-2.762, 6.65, 13.344], [-10.709, 1.75, 13.344], [-7.88, 2.45, 13.344], [-5.052, 3.15, 13.344], [-2.223, 3.85, 13.344], [-10.17, -1.05, 13.344], [-7.342, -0.35, 13.344], [-4.513, 0.35, 13.344], [-1.684, 1.05, 13.344], [0.0, 0.0, 11.225], [-8.487, -2.1, 11.225], [-5.658, -1.4, 11.225], [-2.829, -0.7, 11.225], [-1.078, 5.6, 11.225], [-9.564, 3.5, 11.225], [-6.735, 4.2, 11.225], [-3.906, 4.9, 11.225], [-0.539, 2.8, 11.225], [-9.025, 0.7, 11.225], [-6.197, 1.4, 11.225], [-3.368, 2.1, 11.225], [-1.684, 1.05, 9.097], [-10.17, -1.05, 9.097], [-7.342, -0.35, 9.097], [-4.513, 0.35, 9.097], [-2.762, 6.65, 9.097], [-11.248, 4.55, 9.097], [-8.419, 5.25, 9.097], [-5.59, 5.95, 9.097], [-2.223, 3.85, 9.097], [-10.709, 1.75, 9.097], [-7.88, 2.45, 9.097], [-5.052, 3.15, 9.097], [-3.368, 2.1, 7.0], [-0.539, 2.8, 7.0], [-9.025, 0.7, 7.0], [-6.197, 1.4, 7.0], [-2.829, -0.7, 7.0], [0.0, 0.0, 7.0], [-8.487, -2.1, 7.0], [-5.658, -1.4, 7.0], [-3.906, 4.9, 7.0], [-1.078, 5.6, 7.0], [-9.564, 3.5, 7.0], [-6.735, 4.2, 7.0]]}, "structure_after_dft": {"cell_A": [[-1.616, 8.4, 0.0], [-11.315, -2.8, 0.0], [0.0, 0.0, 28.529]], "symbols": ["W", "S", "Se", "W", "S", "Se", "W", "S", "Se", "W", "S", "Se", "W", "S", "Se", "W", "S", "Se", "W", "S", "Se", "W", "S", "Se", "W", "S", "Se", "W", "S", "Se", "W", "S", "Se", "Au", "Au", "Au", "Au", "Au", "Au", "Au", "Au", "Au", "Au", "Au", "Au", "Au", "Au", "Au", "Au", "Au", "Au", "Au", "Au", "Au", "Au", "Au", "Au", "Au", "Au", "Au", "Au", "Au", "Au", "Au", "Au", "Au", "Au", "Au", "Au", "Au", "Au", "Au", "Au", "Au", "Au", "Au", "Au", "Au", "Au", "Au", "Au", "Au", "Au", "Au", "Au", "Au", "Au", "Au", "Au", "Au", "Au", "Au", "Au"], "positions_A": [[-17.215, 5.744, 19.919], [-17.213, 7.607, 21.455], [-17.207, 7.615, 18.221], [-18.832, 8.54, 19.928], [-18.832, 10.407, 21.459], [-18.844, 10.401, 18.225], [-13.983, 5.75, 19.927], [-13.984, 7.613, 21.462], [-13.974, 7.628, 18.229], [-15.598, 8.549, 19.929], [-15.605, 10.414, 21.462], [-15.602, 10.416, 18.228], [-17.22, 11.342, 19.926], [-17.218, 13.212, 21.452], [-17.216, 13.212, 18.222], [-10.751, 5.745, 19.938], [-10.746, 7.612, 21.466], [-10.749, 7.612, 18.231], [-12.364, 8.549, 19.938], [-12.37, 10.414, 21.472], [-12.364, 10.413, 18.238], [-13.985, 11.347, 19.937], [-13.989, 13.215, 21.465], [-13.984, 13.219, 18.232], [-7.519, 5.737, 19.932], [-7.511, 7.609, 21.455], [-7.518, 7.598, 18.223], [-9.132, 8.541, 19.929], [-9.127, 10.405, 21.464], [-9.131, 10.404, 18.228], [-10.749, 11.34, 19.94], [-10.75, 13.209, 21.468], [-10.757, 13.201, 18.235], [-9.56, 3.519, 15.37], [-6.728, 4.225, 15.382], [-3.885, 4.88, 15.36], [-1.06, 5.575, 15.349], [-9.05, 0.715, 15.373], [-6.229, 1.418, 15.366], [-3.404, 2.074, 15.379], [-0.566, 2.771, 15.387], [-8.47, -2.077, 15.362], [-5.658, -1.371, 15.393], [-2.812, -0.713, 15.403], [0.033, -0.018, 15.376], [-11.248, 4.55, 13.319], [-8.419, 5.25, 13.319], [-5.59, 5.95, 13.319], [-2.762, 6.65, 13.319], [-10.709, 1.75, 13.319], [-7.88, 2.45, 13.319], [-5.052, 3.15, 13.319], [-2.223, 3.85, 13.319], [-10.17, -1.05, 13.319], [-7.342, -0.35, 13.319], [-4.513, 0.35, 13.319], [-1.684, 1.05, 13.319], [0.0, 0.0, 11.247], [-8.487, -2.1, 11.247], [-5.658, -1.4, 11.247], [-2.829, -0.7, 11.247], [-1.078, 5.6, 11.247], [-9.564, 3.5, 11.247], [-6.735, 4.2, 11.247], [-3.906, 4.9, 11.247], [-0.539, 2.8, 11.247], [-9.025, 0.7, 11.247], [-6.197, 1.4, 11.247], [-3.368, 2.1, 11.247], [-1.684, 1.05, 9.174], [-10.17, -1.05, 9.174], [-7.342, -0.35, 9.174], [-4.513, 0.35, 9.174], [-2.762, 6.65, 9.174], [-11.248, 4.55, 9.174], [-8.419, 5.25, 9.174], [-5.59, 5.95, 9.174], [-2.223, 3.85, 9.174], [-10.709, 1.75, 9.174], [-7.88, 2.45, 9.174], [-5.052, 3.15, 9.174], [-3.368, 2.1, 7.126], [-0.539, 2.8, 7.126], [-9.025, 0.7, 7.126], [-6.197, 1.4, 7.126], [-2.829, -0.7, 7.126], [0.0, 0.0, 7.126], [-8.487, -2.1, 7.126], [-5.658, -1.4, 7.126], [-3.906, 4.9, 7.126], [-1.078, 5.6, 7.126], [-9.564, 3.5, 7.126], [-6.735, 4.2, 7.126]]}}, {"contact_thickness": "6 planes", "contact_strains": [0.0223, -0.0342], "area_A2": 99.57, "weight": 0.5, "values": {"electron_barrier_eV": 1.144, "hole_barrier_eV": 0.786, "work_function_of_slab_underside_eV": 5.187, "vacuum_level_change_on_adding_sheet_eV": -0.03, "rigid_work_of_separation_J_per_m2": 0.66, "spacing_between_outer_planes_A": 2.858}, "largest_force_eV_per_A": 0.016, "structure_from_learned_potential": {"cell_A": [[-1.616, 8.4, 0.0], [-11.315, -2.8, 0.0], [0.0, 0.0, 30.655]], "symbols": ["W", "S", "Se", "W", "S", "Se", "W", "S", "Se", "W", "S", "Se", "W", "S", "Se", "W", "S", "Se", "W", "S", "Se", "W", "S", "Se", "W", "S", "Se", "W", "S", "Se", "W", "S", "Se", "Au", "Au", "Au", "Au", "Au", "Au", "Au", "Au", "Au", "Au", "Au", "Au", "Au", "Au", "Au", "Au", "Au", "Au", "Au", "Au", "Au", "Au", "Au", "Au", "Au", "Au", "Au", "Au", "Au", "Au", "Au", "Au", "Au", "Au", "Au", "Au", "Au", "Au", "Au", "Au", "Au", "Au", "Au", "Au", "Au", "Au", "Au", "Au", "Au", "Au", "Au", "Au", "Au", "Au", "Au", "Au", "Au", "Au", "Au", "Au", "Au", "Au", "Au", "Au", "Au", "Au", "Au", "Au", "Au", "Au", "Au", "Au"], "positions_A": [[-17.217, 5.737, 22.078], [-17.216, 7.598, 23.624], [-17.211, 7.61, 20.391], [-18.835, 8.534, 22.095], [-18.833, 10.402, 23.63], [-18.85, 10.39, 20.397], [-13.986, 5.747, 22.09], [-13.994, 7.606, 23.637], [-13.972, 7.628, 20.404], [-15.603, 8.545, 22.095], [-15.616, 10.408, 23.636], [-15.6, 10.411, 20.403], [-17.225, 11.337, 22.088], [-17.223, 13.207, 23.619], [-17.215, 13.205, 20.385], [-10.756, 5.742, 22.114], [-10.75, 7.609, 23.648], [-10.753, 7.609, 20.414], [-12.369, 8.544, 22.115], [-12.378, 10.409, 23.655], [-12.368, 10.413, 20.428], [-13.993, 11.346, 22.114], [-13.999, 13.215, 23.644], [-13.981, 13.213, 20.409], [-7.522, 5.731, 22.098], [-7.509, 7.603, 23.628], [-7.525, 7.59, 20.394], [-9.135, 8.534, 22.102], [-9.127, 10.4, 23.644], [-9.142, 10.398, 20.415], [-10.754, 11.337, 22.123], [-10.751, 13.209, 23.65], [-10.765, 13.193, 20.42], [-9.538, 3.524, 17.538], [-6.718, 4.251, 17.56], [-3.875, 4.887, 17.522], [-1.037, 5.556, 17.512], [-9.078, 0.711, 17.538], [-6.257, 1.436, 17.531], [-3.418, 2.07, 17.553], [-0.578, 2.742, 17.567], [-8.47, -2.076, 17.521], [-5.653, -1.35, 17.572], [-2.804, -0.712, 17.594], [0.037, -0.041, 17.551], [-11.248, 4.55, 15.466], [-8.419, 5.25, 15.466], [-5.59, 5.95, 15.466], [-2.762, 6.65, 15.466], [-10.709, 1.75, 15.466], [-7.88, 2.45, 15.466], [-5.052, 3.15, 15.466], [-2.223, 3.85, 15.466], [-10.17, -1.05, 15.466], [-7.342, -0.35, 15.466], [-4.513, 0.35, 15.466], [-1.684, 1.05, 15.466], [0.0, 0.0, 13.345], [-8.487, -2.1, 13.345], [-5.658, -1.4, 13.345], [-2.829, -0.7, 13.345], [-1.078, 5.6, 13.345], [-9.564, 3.5, 13.345], [-6.735, 4.2, 13.345], [-3.906, 4.9, 13.345], [-0.539, 2.8, 13.345], [-9.025, 0.7, 13.345], [-6.197, 1.4, 13.345], [-3.368, 2.1, 13.345], [-1.684, 1.05, 11.223], [-10.17, -1.05, 11.223], [-7.342, -0.35, 11.223], [-4.513, 0.35, 11.223], [-2.762, 6.65, 11.223], [-11.248, 4.55, 11.223], [-8.419, 5.25, 11.223], [-5.59, 5.95, 11.223], [-2.223, 3.85, 11.223], [-10.709, 1.75, 11.223], [-7.88, 2.45, 11.223], [-5.052, 3.15, 11.223], [-3.368, 2.1, 9.096], [-0.539, 2.8, 9.096], [-9.025, 0.7, 9.096], [-6.197, 1.4, 9.096], [-2.829, -0.7, 9.096], [0.0, 0.0, 9.096], [-8.487, -2.1, 9.096], [-5.658, -1.4, 9.096], [-3.906, 4.9, 9.096], [-1.078, 5.6, 9.096], [-9.564, 3.5, 9.096], [-6.735, 4.2, 9.096], [-5.052, 3.15, 7.0], [-2.223, 3.85, 7.0], [-10.709, 1.75, 7.0], [-7.88, 2.45, 7.0], [-4.513, 0.35, 7.0], [-1.684, 1.05, 7.0], [-10.17, -1.05, 7.0], [-7.342, -0.35, 7.0], [-5.59, 5.95, 7.0], [-2.762, 6.65, 7.0], [-11.248, 4.55, 7.0], [-8.419, 5.25, 7.0]]}, "structure_after_dft": {"cell_A": [[-1.616, 8.4, 0.0], [-11.315, -2.8, 0.0], [0.0, 0.0, 30.655]], "symbols": ["W", "S", "Se", "W", "S", "Se", "W", "S", "Se", "W", "S", "Se", "W", "S", "Se", "W", "S", "Se", "W", "S", "Se", "W", "S", "Se", "W", "S", "Se", "W", "S", "Se", "W", "S", "Se", "Au", "Au", "Au", "Au", "Au", "Au", "Au", "Au", "Au", "Au", "Au", "Au", "Au", "Au", "Au", "Au", "Au", "Au", "Au", "Au", "Au", "Au", "Au", "Au", "Au", "Au", "Au", "Au", "Au", "Au", "Au", "Au", "Au", "Au", "Au", "Au", "Au", "Au", "Au", "Au", "Au", "Au", "Au", "Au", "Au", "Au", "Au", "Au", "Au", "Au", "Au", "Au", "Au", "Au", "Au", "Au", "Au", "Au", "Au", "Au", "Au", "Au", "Au", "Au", "Au", "Au", "Au", "Au", "Au", "Au", "Au", "Au"], "positions_A": [[-17.216, 5.743, 22.027], [-17.214, 7.607, 23.563], [-17.209, 7.614, 20.329], [-18.832, 8.539, 22.036], [-18.832, 10.406, 23.567], [-18.844, 10.4, 20.333], [-13.983, 5.75, 22.036], [-13.986, 7.613, 23.571], [-13.975, 7.627, 20.338], [-15.599, 8.549, 22.037], [-15.607, 10.414, 23.57], [-15.603, 10.416, 20.337], [-17.22, 11.342, 22.034], [-17.219, 13.211, 23.56], [-17.217, 13.212, 20.33], [-10.752, 5.744, 22.047], [-10.747, 7.612, 23.575], [-10.75, 7.611, 20.341], [-12.364, 8.548, 22.048], [-12.371, 10.413, 23.58], [-12.365, 10.413, 20.348], [-13.986, 11.347, 22.046], [-13.991, 13.215, 23.574], [-13.985, 13.219, 20.341], [-7.52, 5.736, 22.04], [-7.512, 7.608, 23.563], [-7.519, 7.597, 20.332], [-9.133, 8.541, 22.038], [-9.128, 10.405, 23.572], [-9.133, 10.403, 20.338], [-10.75, 11.34, 22.049], [-10.751, 13.209, 23.577], [-10.759, 13.201, 20.345], [-9.56, 3.52, 17.474], [-6.73, 4.227, 17.487], [-3.886, 4.879, 17.466], [-1.059, 5.572, 17.454], [-9.051, 0.716, 17.477], [-6.231, 1.421, 17.471], [-3.402, 2.074, 17.483], [-0.564, 2.767, 17.49], [-8.471, -2.075, 17.465], [-5.658, -1.367, 17.495], [-2.811, -0.715, 17.507], [0.034, -0.023, 17.48], [-11.248, 4.55, 15.42], [-8.419, 5.25, 15.42], [-5.59, 5.95, 15.42], [-2.762, 6.65, 15.42], [-10.709, 1.75, 15.42], [-7.88, 2.45, 15.42], [-5.052, 3.15, 15.42], [-2.223, 3.85, 15.42], [-10.17, -1.05, 15.42], [-7.342, -0.35, 15.42], [-4.513, 0.35, 15.42], [-1.684, 1.05, 15.42], [0.0, 0.0, 13.349], [-8.487, -2.1, 13.349], [-5.658, -1.4, 13.349], [-2.829, -0.7, 13.349], [-1.078, 5.6, 13.349], [-9.564, 3.5, 13.349], [-6.735, 4.2, 13.349], [-3.906, 4.9, 13.349], [-0.539, 2.8, 13.349], [-9.025, 0.7, 13.349], [-6.197, 1.4, 13.349], [-3.368, 2.1, 13.349], [-1.684, 1.05, 11.273], [-10.17, -1.05, 11.273], [-7.342, -0.35, 11.273], [-4.513, 0.35, 11.273], [-2.762, 6.65, 11.273], [-11.248, 4.55, 11.273], [-8.419, 5.25, 11.273], [-5.59, 5.95, 11.273], [-2.223, 3.85, 11.273], [-10.709, 1.75, 11.273], [-7.88, 2.45, 11.273], [-5.052, 3.15, 11.273], [-3.368, 2.1, 9.203], [-0.539, 2.8, 9.203], [-9.025, 0.7, 9.203], [-6.197, 1.4, 9.203], [-2.829, -0.7, 9.203], [0.0, 0.0, 9.203], [-8.487, -2.1, 9.203], [-5.658, -1.4, 9.203], [-3.906, 4.9, 9.203], [-1.078, 5.6, 9.203], [-9.564, 3.5, 9.203], [-6.735, 4.2, 9.203], [-5.052, 3.15, 7.149], [-2.223, 3.85, 7.149], [-10.709, 1.75, 7.149], [-7.88, 2.45, 7.149], [-4.513, 0.35, 7.149], [-1.684, 1.05, 7.149], [-10.17, -1.05, 7.149], [-7.342, -0.35, 7.149], [-5.59, 5.95, 7.149], [-2.762, 6.65, 7.149], [-11.248, 4.55, 7.149], [-8.419, 5.25, 7.149]]}}], "notes_on_the_results": {"notes": ["the sheet is polar, so its ionisation energy and affinity are those of the side that faces the contact; on the free sheet's far side the vacuum level differs from that side's by +0.71 eV, in r²SCAN"]}, "run_times": ["starting structure from the learned potential PET-MAD, 2 runs (93 to 105 atoms): 31 to 53 s each on 16 vCPUs (AMD EPYC, Intel Xeon).", "r²SCAN+rVV10 relaxation in our DFT code (93 atoms): 605 s on 16 vCPUs (AMD EPYC).", "r²SCAN+rVV10 single point in our DFT code, 2 runs (93 to 105 atoms): 146 to 387 s each on 60 vCPUs (AMD EPYC).", "r²SCAN+rVV10 single points on the whole and its two parts in our DFT code (93 atoms): 225 s on 16 vCPUs (AMD EPYC).", "r²SCAN+rVV10 relaxation in our DFT code (105 atoms): 551 s on 60 vCPUs (AMD EPYC).", "r²SCAN+rVV10 single points on the whole and its two parts in our DFT code (105 atoms): 139 s on 60 vCPUs (AMD EPYC)."]}